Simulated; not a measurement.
{"formula": "Ca3Pd12Bi", "space_group": "P4/mmm", "property": "relaxed structure and formation energy", "method": {"name": "r²SCAN", "program": "our DFT code", "known_error": "On alloys and other crystals with few anions or none in our tests, it missed measured formation enthalpies by 0.05 eV per atom and volumes by 1.5% on average. Its competing phases and elements may have used any of our builds. Put on one zero, their energies agreed within 0.13 meV per atom in nine of ten, but about one magnetic run in fifty ended in another state."}, "notes": ["A learned potential took the relaxation's first steps, and DFT finished it. No distortion of lower symmetry was looked for, except any that an order of spins or orbitals brings, so the crystal may be unstable against one.", "The values with spin–orbit coupling rest on a further run, with no atom moved. All the others leave it out. In our tests on six compounds, our DFT code and VASP differed by 0.01 eV per atom on average in the coupling's effect on the formation energy.", "The hull is built from a list of measured and predicted phases of these elements, in the same method. Most of those were relaxed by a learned potential and then loosely by DFT, which in a few left the potential's cell as it was.", "In our tests the cohesive energies of 22 transition metals missed by 0.4 eV per atom on average, and a compound carries its elements' errors in proportion.", "Without spin–orbit coupling, which lowers free atoms of Tl, Pb, Bi and Po, the cohesive energy is too high.", "The states at the Fermi level are averaged over about 0.1 eV.", "A label such as Ca1 counts that element's sites, in the structure's order.", "The formation energy is relative to fcc Ca, fcc Pd (ferromagnetic in r²SCAN, unlike the real metal; the moments lower that metal by about 10 meV per Pd atom) and rhombohedral Bi.", "Our list of phases has no other structure of this formula, so none was compared."], "structure": {"cell": {"a": 4.097, "c": 16.319}, "sites": [["Ca", "1a", 0, 0, 0], ["Ca", "2g", 0, 0, 0.249], ["Pd", "1c", 0.5, 0.5, 0], ["Pd", "1d", 0.5, 0.5, 0.5], ["Pd", "2h", 0.5, 0.5, 0.2518], ["Pd", "4i", 0, 0.5, 0.1254], ["Pd", "4i", 0, 0.5, 0.3776], ["Bi", "1b", 0, 0, 0.5]], "relaxed_in": "r²SCAN", "before_relaxation": {"source": "a calculated one from the Alexandria database", "space_group": "P4/mmm", "cell": {"a": 4.133, "c": 16.485}, "sites": [["Ca", "1a", 0, 0, 0], ["Ca", "2g", 0, 0, 0.2495], ["Pd", "1c", 0.5, 0.5, 0], ["Pd", "1d", 0.5, 0.5, 0.5], ["Pd", "2h", 0.5, 0.5, 0.252], ["Pd", "4i", 0, 0.5, 0.1256], ["Pd", "4i", 0, 0.5, 0.3777], ["Bi", "1b", 0, 0, 0.5]]}}, "values": {"formation_energy_eV_per_atom": -0.456, "energy_above_hull_meV_per_atom": 38, "cohesive_energy_eV_per_atom": 4.06, "band_gap_eV": 0.0, "states_at_fermi_level_per_eV_per_atom": 0.58, "unenhanced_sommerfeld_coefficient_mJ_per_K2_per_mol_of_atoms": 1.37, "density_g_per_cm3": 9.74, "volume_Å3_per_atom": 17.12, "magnetic_order": "none", "formation_energy_with_spin_orbit_eV_per_atom": -0.437, "band_gap_with_spin_orbit_eV": 0.0, "states_at_fermi_level_with_spin_orbit_per_eV_per_atom": 0.6, "dimensions_of_bonding": 3, "is_polar": false, "nearest_neighbours_Å": {"Pd–Bi": 2.86, "Pd–Pd": 2.86, "Ca–Pd": 2.87}, "neighbours": {"Ca1 and Ca2": "12 Pd at 2.87 to 2.93 Å [cuboctahedron]", "Pd1, Pd3 and Pd4": "8 Pd at 2.90 to 2.91 Å and 4 Ca at 2.87 to 2.90 Å [cuboctahedron]", "Pd2": "8 Pd at 2.86 Å and 4 Bi at 2.90 Å [cuboctahedron]", "Pd5": "8 Pd (2 at 2.86 and 6 at 2.90 Å), 2 Bi at 2.86 Å and 2 Ca at 2.93 Å [cuboctahedron]", "Bi": "12 Pd (8 at 2.86 and 4 at 2.90 Å) [cuboctahedron]"}, "lowest_mixture_of_other_formulas": [{"formula": "CaPd3", "space_group": "R-3m", "share_of_atoms": 0.5, "formation_energy_eV_per_atom": -0.571, "structure_is_by_analogy": true}, {"formula": "CaPd6Bi", "space_group": "Fm-3m", "share_of_atoms": 0.5, "formation_energy_eV_per_atom": -0.417, "structure_is_from": "our own calculations"}], "energy_above_that_mixture_meV_per_atom": 38}, "notes_on_the_results": {"notes": ["The relaxed crystal is itself among the listed phases, one from Alexandria.", "No lower state came from starting with parallel or opposed spins."]}, "run_times": {"relaxation_and_ground_state": ["The learned potential PET-MAD, first guess at the structure, which DFT may not use (16 atoms): 14 s on 4 vCPUs (AMD EPYC).", "Our DFT code, r²SCAN single point, 9 runs (16 atoms): from 20 s (144 k-points, light settings) to 67 s (144 k-points, spin-polarised, light settings) on 4 vCPUs (Intel Xeon), summing to 6.5 min.", "Our DFT code, r²SCAN single point, 2 runs: 13 s (16 atoms, 768 k-points) and 20 s (32 atoms, 72 k-points, spin-polarised, light settings) on 16 vCPUs (AMD EPYC).", "Our DFT code, r²SCAN relaxation (16 atoms, 243 k-points, 4 steps): 20 s on 16 vCPUs (Intel Xeon).", "Our DFT code, r²SCAN single point with band energies (16 atoms, 196 k-points, bands at 103 k-points): 16 s on 16 vCPUs (AMD EPYC).", "Our DFT code, r²SCAN single point with density of states (16 atoms, 98 k-points, 784-point k-mesh for the density of states): 15 s on 16 vCPUs (AMD EPYC).", "Our DFT code, r²SCAN+SOC single point with density of states (16 atoms, 98 k-points, 784-point k-mesh for the density of states): 55 s on 16 vCPUs (Intel Xeon).", "Together these used 64 vCPU-minutes."]}}